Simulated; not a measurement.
{"formula": "C", "space_group": "R-3m", "property": "band gap", "method": {"name": "HSE06, without phonons or spin–orbit coupling, but for the values that name the coupling", "program": "dft", "known_error": "In our tests on 150 semiconductors to which it gave 1 to 4 eV, HSE06 missed the measured gap by 0.3 eV on average, and was up to about 1 eV too narrow in ionic ones."}, "notes": ["Coordinates of k are in the reciprocal axes of the conventional cell.", "The remaining notes are on the crystal's structure and ground state.", "The measured crystal that matches it was made under high pressure, and may be only metastable at normal pressure.", "A real form can lie above another if it is made at high pressure or temperature. DFT can also misrank two forms, as r²SCAN puts rutile above anatase, and hcp Co above bcc."], "structure": {"cell": {"a": 9.15, "c": 24.509}, "sites": [["C", "18h", 0.1074, 0.8926, 0.1431], ["C", "18h", 0.1435, 0.8565, 0.0932], ["C", "36i", 0.0018, 0.1563, 0.3727], ["C", "36i", 0.0165, 0.291, 0.5947], ["C", "36i", 0.0328, 0.2389, 0.822], ["C", "36i", 0.0583, 0.4521, 0.8974]], "relaxed_in": "r²SCAN+rVV10", "starting_structure": "a measured one from the Crystallography Open Database"}, "values": {"band_gap_eV": 1.32, "gap_type": "indirect", "valence_top_at": "zone-boundary point k = (0, 0, 1.5)", "conduction_bottom_at": "zone-boundary point k = (0.5, 0, 0.5)", "least_direct_gap_eV": 1.44, "least_direct_gap_at": "zone-boundary point k = (0, 0, 1.5)", "band_gap_with_spin_orbit_eV": 1.32}, "measured": ["Measured on C (diamond, Fd-3m): band gap 5.5 eV (bulk).", "Measured on C (diamond, Fd-3m): band gap 5.33 eV.", "Measured on C (diamond, Fd-3m): band gap 5.5 eV (298 K).", "Measured on C (diamond, Fd-3m): smallest direct gap 7.4 eV (single crystal, 300 K, type IIa, optical).", "Measured on C (diamond): smallest direct gap 7.3 eV (E0' transition).", "Measured on C (diamond, Fd-3m): smallest direct gap 7.3 eV (Γ25'v to Γ15c)."], "ground_state": {"method": "r²SCAN+rVV10", "program": "dft", "energy_above_hull_meV_per_atom": 436, "band_gap_eV": 0.8, "magnetic_order": "none"}, "notes_on_the_results": {"notes": ["Spin–orbit coupling doesn't change the gap in r²SCAN on this structure, and so is taken not to change HSE06's.", "The remaining notes are on the crystal's structure and ground state.", "Another structure of this formula, a measured one (COD 1200018) in space group R-3m too but with its atoms arranged differently, lies 436 meV per atom below the crystal."]}, "run_times": {"this_property": ["HSE06 single point with band energies (60 atoms, 3×3×3 k-mesh, bands at 4 k-points): 37 s on 16 vCPUs (AMD EPYC).", "r²SCAN single point (60 atoms, 16 k-points): 13 s on 4 vCPUs (Intel Xeon 6975P-C).", "r²SCAN single point (60 atoms, 4×4×4 k-mesh): 8 s on 16 vCPUs (AMD EPYC).", "r²SCAN single point with band energies (60 atoms, 50 k-points, bands at 32 k-points): 11 s on 16 vCPUs (AMD EPYC).", "r²SCAN single point with band energies (60 atoms, 50 k-points, bands at 8 k-points): 26 s on 4 vCPUs (AMD EPYC 9R14).", "r²SCAN+SOC single point with band energies (60 atoms, 3×3×3 k-mesh, with a search for the band edges over many further k-points): 20 s on 16 vCPUs (AMD EPYC).", "Together these used 23 vCPU-minutes.", "Of these, the runs added for a study of the band edges with spin–orbit coupling (methods run: r²SCAN, r²SCAN+SOC) used 13 vCPU-minutes.", "A calculation may also rest on runs that weren't added for it."]}}